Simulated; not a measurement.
{"formula": "MnO2", "space_group": "P4_2/mnm", "property": "band gap and magnetic moments under pressure", "method": {"name": "r²SCAN+U (U = 1.7 eV on Mn), from cells of slightly less and more volume with the shape and atoms relaxed, at 0 K", "program": "dft", "known_error": "In our tests of r²SCAN on nine mostly stiff crystals without moments, the gap's dE/d ln V was on average 1.0 eV from the measured one and its dE/dP 7 meV per GPa, though a soft crystal's error per GPa can be many times that, and those tests say nothing of a magnet's slopes."}, "notes": ["The remaining notes are on the crystal's structure and ground state.", "In our tests on oxides, the gap in r²SCAN with a U missed measured ones by 0.5 eV on average, and was about as often too wide as too narrow.", "r²SCAN+U can choose the wrong magnetic order, or give one to a crystal that really has none."], "caution": "Some of these results are doubtful; see the notes after them.", "structure": {"cell": {"a": 4.387, "c": 2.879}, "sites": [["Mn", "2a", 0, 0, 0], ["O", "4f", 0.3052, 0.3052, 0]], "relaxed_in": "r²SCAN+U (U = 1.7 eV on Mn)", "starting_structure": "a calculated one from the Materials Project"}, "values": {"gap_slope_with_pressure_meV_per_GPa": null, "gap_slope_with_log_volume_eV": null, "least_direct_gap_slope_with_log_volume_eV": -4.32, "log_moment_slope_with_log_volume": 0.5, "hydrostatic_bulk_modulus_GPa": 249}, "measured": ["Measured: bulk modulus 260 GPa (pyrolusite, isothermal)."], "ground_state": {"method": "r²SCAN+U", "program": "dft", "energy_above_hull_meV_per_atom": 0, "band_gap_eV": 0.72, "magnetic_order": "antiferromagnetic"}, "notes_on_the_results": {"notes": ["With 2% less and more volume (steps of 0.02 in ln V), and the shape and atoms relaxed, in the same magnetic order, the pressure changes by +5.23 and −4.74 GPa, which is a bulk modulus of 249 GPa. Each 1% of volume changes a by 0.37% and c by 0.26%.", "The r²SCAN+U gap changes by +69 meV when squeezed and by −87 meV when stretched. Those make no single slope, as the top of the valence bands moves to another k-point when squeezed. The squeezed side alone gives a dE/d ln V of −3.46 eV and the stretched side −4.36, and neither counts as a result.", "The least direct gap changes by +86 meV when squeezed and by −87 meV when stretched, so its dE/d ln V is −4.32 eV and its dE/dP is 17.3 meV per GPa.", "The integral of the spin density's size, which is 1.02 μB per atom, changes by −0.98% when squeezed and by +1.03% when stretched, so d ln m/d ln V is 0.50.", "The remaining notes are on the crystal's structure and ground state.", "The crystal's relaxation began in space group Pnnm with 6 atoms in the primitive cell, and ended within 0.03 Å of the higher symmetry of space group P4_2/mnm."]}, "run_times": {"this_property": ["r²SCAN+U relaxation in a fixed cell, 6 runs (6 atoms, 648 k-points, spin-polarised): from 8 s (1 step) to 19 s (4 steps) on 16 vCPUs (AMD EPYC), summing to 79 s.", "r²SCAN+U single point with band energies, 3 runs (6 atoms, 648 k-points, spin-polarised): from 9 s (bands at 140 k-points) to 12 s (bands at 127 k-points) on 16 vCPUs (AMD EPYC), summing to 30 s.", "Together these used 29 vCPU-minutes."]}}